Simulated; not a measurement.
{"formula": "FeAl2O4", "space_group": "Fd-3m", "property": "the elastic constants, and the bulk, shear and Young's moduli, in HSE06", "method": {"name": "small strains in HSE06, starting from the crystal as relaxed in HSE06", "program": "dft", "run_in": "HSE06", "as_run": ["The DFT code strained the relaxed crystal in HSE06. Its stresses aren't corrected for its coarse k-mesh, since we make no such correction for a magnetic insulator."], "in_general": "The crystal is relaxed in HSE06, with D3 dispersion if its ground state is in HSE06+D3 or has layers, chains or molecules, and strained slightly along each independent direction, in its magnetic order. Each cell's atoms are relaxed on a coarse k-mesh, and r²SCAN's change of stress on a fine one corrects for that, except in magnetic, correlated or nearly gapless insulators. The moduli are Hill's means at 0 K. The DFT code relaxes the crystal and each strained cell's atoms, and gives the stresses. Our own scripts combine them and fit the constants."}, "notes": ["The DFT code strained the relaxed crystal in HSE06. Its stresses aren't corrected for its coarse k-mesh, since we make no such correction for a magnetic insulator."], "structure": {"origin_choice": 2, "cell": {"a": 8.139}, "sites": [["Fe", "8a", 0.125, 0.125, 0.125], ["Al", "16d", 0.5, 0.5, 0.5], ["O", "32e", 0.2654, 0.2654, 0.2654]], "relaxed_in": "HSE06", "starting_structure": "a calculated one from the Materials Project"}, "values": {"bulk_modulus_in_HSE06_in_GPa": 207, "shear_modulus_in_HSE06_in_GPa": 87, "Young's_modulus_in_HSE06_in_GPa": 228}, "notes_on_the_results": {"notes": ["Elastic constants in GPa (atoms relaxed under strains of about 1%, averaged over magnetic domains): C₁₁ = 274, C₁₂ = 173, C₄₄ = 125.", "A polycrystal, by Hill's mean: bulk modulus 207 GPa, shear modulus 86.7 GPa, Young's modulus 228 GPa, Poisson's ratio 0.32."]}, "run_times": {"this_calculation": ["HSE06 relaxation in a fixed cell for the elastic constants, 5 runs (14 atoms, 75 k-points, spin-polarised): from 3.4 min (2 steps) to 13 min (7 steps) on 16 vCPUs, summing to 37 min."]}}